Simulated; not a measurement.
{"material": "amorphous SiO₂/largely crystalline HfO₂ with an oxide layer of 75% C and 25% Dy", "family": "dipole layers between amorphous silica and largely crystalline hafnia", "design": {"dopant": "Dy", "codopant": "C", "share": 75}, "added_cations_1e14_per_cm2": {"C": 5.44, "Dy": 1.81}, "method": "Learned potentials made this structure. NEP89 quenched the two films, and PET-MAD relaxed them, and then, with every mass set to 25 u, melted the middle of the stack at 5000 K, held it at 3200 K for 4.5 ps, cooled it to 1400 K in 9 ps and then to 100 K, and relaxed it. r²SCAN in our DFT code at 500 eV (PAW, Γ point, dipole correction) then relaxed it for up to 12 steps, towards 0.12 eV/Å. Atoms tagged 0 stayed where the potentials put them, and those tagged 2 moved as one body. The undoped stacks' and crystalline oxides' values were calculated beforehand in our DFT code, with the same PAW files. A threshold shift is the vacuum step of a blank, which is the same stack with a layer of HfO₂, less this stack's. The learned potential is poor for open 4f shells, so it melted Y in place of Dy, and only the DFT relaxation tells the two apart. There Dy is trivalent, with its 4f electrons held in the core, so their levels are left out of the gap. In trials with C alone, no chain of bonds joined the silica to the hafnia in 12 of 16 cells. The shift of such a cell is that of two separate faces with the oxide between them, and not of a bonded gate stack. About half of the carbon was free CO₂.", "check_against_measurements": "This method missed its check: for six elements, differences between mean shifts were 0.32 V off, where 0.25 was allowed and predicting no change gives 0.44. That supports a large change's direction, and not its size. The other quantities are unchecked. No measured shift was compared for C. Measured with Dy alone, in other stacks: about −0.25 V from a 1 nm cap, of which an unknown share reached the interface (Van Elshocht et al., Journal of Vacuum Science and Technology B 27, 209, 2009).", "limits": "There is no silicon channel, gate metal or fixed charge, and the layer was put at the interface by hand. The potentials have no explicit long-range electrostatics. PET-MAD's energies favour large dipoles more than r²SCAN's do, so it probably exaggerates differences between layers. The slab's free faces can set its gap. The melt's height is fixed by an assumed volume for each oxide, which the added thickness mostly repeats.", "note": "This is one small glass. Its step scatters from glass to glass by 0.6 to 1.2 V, depending on the layer, so only the mean of many is a prediction. A state's shares are as our DFT code divides it among the atoms, and another division would give other shares.", "caution": "Some of these results are doubtful; see the notes after them.", "zero_of_the_shifts": "The blank only adds HfO₂ to HfO₂, which should shift nothing, yet its vacuum step lies 0.26 ± 0.05 V from that of the stack with no layer, for an unknown cause. So the zero of these shifts is unsure by about that much, and those from the blank were mostly more negative than the measured ones.", "r2SCAN": {"vacuum_step_hafnia_less_silica_eV": -2.114, "slab_gap_eV": 4.249, "highest_filled_state_shares": {"O": 0.95, "Si": 0.03, "Hf": 0.0, "C": 0.0, "Dy": 0.02}, "lowest_empty_state_shares": {"O": 0.4, "Si": 0.0, "Hf": 0.6, "C": 0.0, "Dy": 0.0}, "threshold_shift_V": 0.692, "largest_force_left_eV_per_angstrom": 0.142, "dopants": {"C": {"effective_coordination_number": 2.47, "oxygen_bond_angstrom": 1.222, "share_of_its_oxygens_on_Si": 0.0, "share_of_its_oxygens_on_Hf": 0.53}, "Dy": {"effective_coordination_number": 6.07, "oxygen_bond_angstrom": 2.294, "share_of_its_oxygens_on_Si": 0.2, "share_of_its_oxygens_on_Hf": 0.5}}, "Si_O_Si_bridges": 47, "oxygens_on_one_Si": 2, "O_O_bonds": 0}, "structure_from_the_learned_potentials": {"cell_angstrom": [10.5, 10.5, 30.0], "elements": "O O Si O O O O O O Si Si O Si Si Si O O O Si O O O Si O O O Si Si O O Si O O O Si O Si O O Si O O O O O Si O Si O Si Si O O Si Si Si O O O O O Si O O O O Si Si O O O O Hf Hf O Hf O O Hf O Hf O O Hf Hf O Hf O Hf O O O O O O Hf O O O O O Hf O Hf O O Hf Hf O O Hf O O O O O O O O O Hf O O O O Hf O O Hf Hf Hf O O Hf O Hf Hf O O O O O Hf O C O O O O Dy O O C O O C O C O O C Dy C O O O O", "tags": "10000100011111010100010000011110100100011101110110011100100100010010101011121212111122212122221111112211112121212221212212112212111122222222112211111111111111111111111", "positions_angstrom": [[5.308, 4.604, 10.115], [2.27, 1.735, 8.361], [4.449, 5.534, 6.163], [8.019, 7.15, 5.171], [8.524, 3.012, 6.395], [10.012, 5.318, 10.327], [5.318, 6.712, 5.422], [0.569, 9.319, 8.611], [6.514, 10.289, 7.661], [2.951, 0.776, 9.482], [2.095, 7.909, 11.738], [5.696, 8.526, 9.542], [0.656, 2.879, 12.94], [2.12, 0.359, 12.259], [6.81, 8.898, 8.478], [0.04, 3.01, 11.396], [5.598, 1.404, 5.798], [8.321, 9.054, 9.11], [6.651, 0.181, 6.063], [6.735, 7.722, 7.368], [9.37, 0.597, 7.814], [3.683, 0.697, 12.621], [8.494, 4.187, 7.508], [1.124, 5.967, 8.286], [9.398, 8.479, 6.862], [2.342, 7.92, 7.14], [1.857, 1.486, 6.773], [9.572, 3.728, 10.257], [4.4, 1.079, 10.13], [2.069, 6.63, 12.743], [7.224, 2.987, 12.197], [7.057, 4.287, 8.208], [4.121, 5.087, 12.367], [2.818, 5.676, 6.069], [5.484, 4.293, 8.553], [10.404, 3.163, 14.332], [4.62, 2.615, 6.296], [8.17, 0.663, 5.626], [8.886, 5.684, 7.092], [5.192, 8.304, 11.048], [1.728, 9.291, 12.502], [5.865, 6.906, 11.562], [1.88, 10.378, 6.541], [3.591, 8.106, 11.119], [1.924, 3.907, 12.958], [0.939, 5.983, 9.898], [4.791, 5.529, 7.758], [2.537, 5.161, 12.182], [5.613, 9.707, 11.784], [1.972, 9.331, 7.774], [1.638, 6.504, 6.82], [8.124, 3.224, 10.818], [1.161, 1.323, 13.103], [5.497, 5.303, 11.576], [9.27, 1.555, 6.491], [6.573, 7.714, 5.749], [1.087, 7.489, 10.519], [0.367, 1.914, 6.214], [4.869, 4.063, 5.563], [6.068, 1.87, 11.878], [4.868, 2.918, 7.897], [9.285, 6.987, 6.209], [3.149, 9.836, 8.766], [6.606, 4.492, 12.404], [9.59, 3.572, 8.536], [6.321, 9.27, 5.276], [4.984, 0.726, 11.621], [9.541, 9.507, 8.118], [1.89, 0.679, 10.69], [3.066, 2.214, 5.976], [2.132, 5.112, 10.596], [0.346, 6.641, 5.818], [3.167, 1.756, 19.488], [8.504, 4.15, 20.786], [3.16, 3.134, 20.941], [3.142, 0.747, 23.292], [3.414, 3.937, 16.869], [8.392, 9.839, 22.813], [5.023, 9.784, 20.747], [6.641, 7.434, 24.827], [1.332, 9.689, 20.709], [7.874, 2.524, 13.57], [8.241, 8.145, 19.117], [6.635, 6.946, 19.58], [10.142, 5.994, 23.303], [3.138, 4.62, 24.777], [8.395, 3.33, 24.4], [6.576, 8.508, 20.879], [4.893, 8.582, 24.397], [5.298, 5.517, 18.923], [1.393, 7.111, 23.011], [4.89, 1.865, 23.007], [4.892, 7.113, 23.009], [3.14, 9.871, 24.76], [10.194, 5.722, 21.141], [8.411, 9.629, 20.577], [2.343, 5.489, 15.706], [8.976, 7.548, 13.039], [6.425, 5.827, 21.22], [0.884, 5.486, 18.846], [10.14, 7.433, 24.826], [3.142, 5.994, 23.303], [10.133, 0.41, 21.105], [10.177, 1.778, 19.183], [10.279, 8.437, 20.509], [10.261, 2.233, 17.227], [6.641, 5.997, 23.3], [6.708, 1.867, 19.268], [10.146, 2.18, 24.82], [10.309, 3.151, 20.797], [8.392, 8.584, 24.398], [3.17, 1.204, 17.086], [8.397, 4.589, 22.82], [1.396, 1.864, 23.001], [1.387, 9.836, 22.813], [3.141, 5.643, 21.088], [6.644, 9.876, 24.769], [3.214, 8.463, 20.982], [4.897, 9.837, 22.814], [10.147, 4.623, 24.778], [9.899, 6.795, 19.346], [3.142, 2.177, 24.827], [8.463, 2.948, 19.169], [2.217, 8.179, 19.056], [4.887, 4.587, 22.821], [4.891, 3.33, 24.402], [4.806, 3.066, 18.984], [6.642, 4.623, 24.771], [1.466, 4.449, 20.601], [4.809, 4.428, 20.697], [5.518, 4.257, 17.368], [1.435, 0.485, 19.198], [8.39, 7.113, 23.009], [10.144, 0.745, 23.294], [6.642, 2.183, 24.823], [1.392, 8.58, 24.398], [6.642, 0.748, 23.295], [3.144, 7.431, 24.829], [10.141, 9.874, 24.768], [8.393, 1.864, 23.007], [8.25, 5.649, 19.5], [3.168, 0.469, 21.132], [1.395, 3.329, 24.399], [1.392, 4.585, 22.818], [8.534, 5.599, 16.902], [4.945, 0.552, 19.194], [9.095, 4.571, 16.372], [2.793, 9.668, 16.051], [4.5, 8.125, 19.238], [8.714, 2.533, 15.508], [4.625, 5.416, 15.818], [8.048, 0.131, 15.81], [3.43, 5.006, 16.062], [6.703, 0.523, 21.108], [1.597, 3.038, 18.951], [8.117, 7.778, 13.778], [6.685, 2.652, 17.221], [7.07, 10.142, 16.217], [8.381, 0.471, 19.08], [6.605, 3.236, 20.81], [3.288, 8.157, 19.699], [0.951, 4.113, 17.044], [2.985, 0.173, 16.567], [9.319, 6.542, 17.273], [7.268, 8.016, 14.535], [7.251, 5.649, 17.046], [6.099, 9.694, 16.64]]}, "structure_after_r2SCAN": {"cell_angstrom": [10.5, 10.5, 30.0], "elements": "O O Si O O O O O O Si Si O Si Si Si O O O Si O O O Si O O O Si Si O O Si O O O Si O Si O O Si O O O O O Si O Si O Si Si O O Si Si Si O O O O O Si O O O O Si Si O O O O Hf Hf O Hf O O Hf O Hf O O Hf Hf O Hf O Hf O O O O O O Hf O O O O O Hf O Hf O O Hf Hf O O Hf O O O O O O O O O Hf O O O O Hf O O Hf Hf Hf O O Hf O Hf Hf O O O O O Hf O C O O O O Dy O O C O O C O C O O C Dy C O O O O", "tags": "10000100011111010100010000011110100100011101110110011100100100010010101011121212111122212122221111112211112121212221212212112212111122222222112211111111111111111111111", "positions_angstrom": [[5.318, 4.593, 10.121], [2.27, 1.735, 8.361], [4.449, 5.534, 6.163], [8.019, 7.15, 5.171], [8.524, 3.012, 6.395], [10.014, 5.346, 10.314], [5.318, 6.712, 5.422], [0.569, 9.319, 8.611], [6.514, 10.289, 7.661], [2.94, 0.775, 9.476], [2.088, 7.925, 11.714], [5.688, 8.549, 9.542], [0.677, 2.924, 12.846], [2.083, 0.373, 12.245], [6.81, 8.898, 8.478], [0.021, 3.028, 11.337], [5.598, 1.404, 5.798], [8.319, 9.052, 9.112], [6.651, 0.181, 6.063], [6.735, 7.722, 7.368], [9.37, 0.597, 7.814], [3.648, 0.706, 12.622], [8.494, 4.187, 7.508], [1.124, 5.967, 8.286], [9.398, 8.479, 6.862], [2.342, 7.92, 7.14], [1.857, 1.486, 6.773], [9.565, 3.764, 10.213], [4.38, 1.089, 10.133], [2.035, 6.62, 12.681], [7.234, 2.988, 12.064], [7.057, 4.287, 8.208], [4.143, 5.15, 12.349], [2.818, 5.676, 6.069], [5.484, 4.293, 8.553], [10.472, 3.392, 14.214], [4.62, 2.615, 6.296], [8.17, 0.663, 5.626], [8.886, 5.684, 7.092], [5.197, 8.317, 11.047], [1.695, 9.304, 12.477], [5.901, 6.919, 11.532], [1.88, 10.378, 6.541], [3.6, 8.117, 11.146], [2.023, 3.852, 12.834], [0.943, 6.007, 9.882], [4.791, 5.529, 7.758], [2.565, 5.178, 12.117], [5.598, 9.73, 11.782], [1.972, 9.331, 7.774], [1.638, 6.504, 6.82], [8.086, 3.284, 10.692], [1.119, 1.353, 13.086], [5.525, 5.32, 11.564], [9.27, 1.555, 6.491], [6.573, 7.714, 5.749], [1.104, 7.517, 10.479], [0.367, 1.914, 6.214], [4.869, 4.063, 5.563], [6.018, 1.905, 11.875], [4.868, 2.918, 7.897], [9.285, 6.987, 6.209], [3.149, 9.836, 8.766], [6.62, 4.478, 12.401], [9.59, 3.572, 8.536], [6.321, 9.27, 5.276], [4.953, 0.738, 11.618], [9.541, 9.507, 8.118], [1.872, 0.696, 10.68], [3.066, 2.214, 5.976], [2.151, 5.129, 10.542], [0.346, 6.641, 5.818], [3.17, 1.979, 18.748], [8.502, 4.402, 20.027], [3.159, 3.369, 20.19], [3.148, 0.989, 22.53], [3.417, 4.123, 16.112], [8.398, 10.08, 22.051], [5.025, 10.005, 19.987], [6.647, 7.675, 24.064], [1.36, 9.86, 19.957], [8.08, 2.44, 13.276], [8.238, 8.359, 18.36], [6.623, 7.178, 18.806], [10.148, 6.236, 22.541], [3.144, 4.862, 24.015], [8.401, 3.572, 23.637], [6.588, 8.743, 20.118], [4.899, 8.823, 23.635], [5.292, 5.725, 18.182], [1.399, 7.352, 22.249], [4.897, 2.107, 22.244], [4.898, 7.354, 22.246], [3.146, 10.113, 23.998], [10.183, 5.978, 20.368], [8.417, 9.82, 19.817], [2.267, 5.801, 15.219], [9.23, 7.308, 12.5], [6.441, 6.073, 20.456], [0.83, 5.65, 18.064], [10.146, 7.674, 24.064], [3.148, 6.236, 22.541], [10.148, 0.619, 20.354], [10.213, 1.963, 18.578], [10.286, 8.663, 19.701], [10.313, 2.22, 16.627], [6.647, 6.239, 22.538], [6.7, 2.085, 18.583], [10.152, 2.422, 24.058], [10.316, 3.401, 20.122], [8.398, 8.826, 23.636], [3.09, 1.42, 16.327], [8.403, 4.831, 22.058], [1.402, 2.106, 22.239], [1.394, 10.078, 22.051], [3.138, 5.886, 20.324], [6.65, 10.118, 24.007], [3.237, 8.681, 20.252], [4.904, 10.079, 22.052], [10.153, 4.864, 24.015], [9.904, 7.006, 18.533], [3.148, 2.419, 24.064], [8.485, 3.125, 18.475], [2.232, 8.345, 18.335], [4.894, 4.828, 22.058], [4.898, 3.572, 23.639], [4.802, 3.282, 18.252], [6.649, 4.865, 24.009], [1.452, 4.685, 19.827], [4.801, 4.661, 19.944], [5.492, 4.472, 16.63], [1.473, 0.659, 18.479], [8.397, 7.355, 22.247], [10.15, 0.987, 22.531], [6.648, 2.425, 24.06], [1.398, 8.822, 23.635], [6.648, 0.989, 22.532], [3.151, 7.672, 24.067], [10.148, 10.116, 24.006], [8.4, 2.106, 22.244], [8.244, 5.867, 18.712], [3.195, 0.697, 20.383], [1.401, 3.571, 23.637], [1.398, 4.827, 22.056], [8.487, 5.774, 16.235], [4.953, 0.759, 18.428], [9.074, 4.662, 15.978], [2.566, 9.854, 15.402], [4.514, 8.316, 18.503], [8.622, 2.549, 15.294], [4.546, 5.784, 15.242], [8.063, 0.071, 15.407], [3.374, 5.304, 15.465], [6.681, 0.762, 20.367], [1.574, 3.222, 18.244], [8.393, 7.664, 13.218], [6.675, 2.847, 16.53], [7.205, 9.916, 15.853], [8.348, 0.664, 18.358], [6.6, 3.485, 20.074], [3.307, 8.34, 18.974], [0.913, 4.182, 16.231], [2.815, 0.376, 15.865], [9.222, 6.794, 16.472], [7.558, 8.02, 13.947], [7.196, 5.835, 16.271], [6.334, 9.298, 16.291]]}, "notes_on_the_results": {"known_limit": "Where our DFT code holds a lanthanide's 4f shell in the core, it uses pslibrary's PAW files with an added f projector. That projector was set by agreement with VASP, so a repeat in VASP isn't wholly independent. "}, "run_times": ["melt and quench of 2 cells with the learned potential PET-MAD, 64 runs (167 atoms): 2,157 to 5,094 s each on 4 vCPUs (AMD EPYC, Intel Xeon).", "r²SCAN relaxation in our DFT code, 122 runs (167 atoms): 182 to 1,385 s each on 16 vCPUs (AMD EPYC, Intel Xeon).", "HSE06 single point in our DFT code, 4 runs (167 atoms): 470 to 719 s each on 16 vCPUs (AMD EPYC).", "r²SCAN relaxation in our DFT code (167 atoms): 643 s on 16 vCPUs (AMD EPYC)."]}